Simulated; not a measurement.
{"formula": "V6AuGa", "space_group": "Pm-3", "property": "a calculation that gave no result", "of": {"calculation": "magnetocrystalline anisotropy", "settings": {"functional": "r2SCAN", "self-consistent": false}}, "method": {"name": "magnetocrystalline anisotropy, for the crystal as relaxed in r²SCAN", "program": "dft"}, "notes": ["The remaining notes are on the crystal's structure and ground state.", "r²SCAN can give a metal moments that are too large, or that the real one lacks, and can choose the wrong order."], "caution": "The crystal's structure or ground state is in some doubt; see the notes after the results.", "structure": {"cell": {"a": 4.845}, "sites": [["V", "6f", 0.2522, 0, 0.5], ["Au", "1a", 0, 0, 0], ["Ga", "1b", 0.5, 0.5, 0.5]], "relaxed_in": "r²SCAN", "starting_structure": "a calculated one from the Open Quantum Materials Database"}, "ground_state": {"method": "r²SCAN", "program": "dft", "energy_above_hull_meV_per_atom": 16, "magnetic_order": "antiferromagnetic"}, "notes_on_the_results": {"notes": ["The anisotropy is not settled, since spin–orbit coupling cants the spins or mixes the levels too strongly for second variation to hold. Second variation gives K = −16.06 MJ/m³, which isn't given as a value. Spin–orbit coupling is added to the collinear state by second variation. In r²SCAN the spin moments within atomic spheres are V ±1.09 μB. The finest k-mesh has 3,456 points, with 73 empty bands and a smearing of 0.1 eV.", "The remaining notes are on the crystal's structure and ground state.", "In its magnetic order, a distortion strains the crystal by up to 1.1% and shifts atoms by up to 0.03 Å, which is averaged out in the structure that is given."]}, "run_times": {"this_calculation": ["r²SCAN single point with force-theorem magnetic anisotropy, 2 runs (8 atoms, 432 k-points, spin-polarised): 61 s and 3.3 min (3,456-point k-mesh for the non-self-consistent bands) on 16 vCPUs (AMD EPYC).", "pymatgen, Ewald sums of magnetic dipoles: 1 s on 4 vCPUs (AMD EPYC).", "Together these used 69 vCPU-minutes."]}}